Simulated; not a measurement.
{"title": "The residual resistivity of W (bcc) with Ag on sites of W, 12.0 for each 100 of all its sites", "composition, at.%": {"W": 88.0, "Ag": 12.0}, "the perfect crystal": "W (bcc), Im-3m (229)", "series": ["The residual resistivity of W (bcc) with Ag on sites of W", "The residual resistivity of W (bcc) with defects, about 12 for each 100 of all the crystal's sites", "The residual resistivity of metals with Ag on sites of the host, about 12 for each 100 of all the crystal's sites"], "method": "The Kubo–Greenwood formula, summed by our own script on the levels and velocities of plane-wave PAW DFT in VASP 6.6.1, in r²SCAN, PBEsol and LDA, all on structures that PBEsol relaxed at 400 eV on 2×2×2 k-points. Each method has one self-consistent run on each cell, on 8 other inequivalent k-points, at 400 eV, with a Gaussian smearing of 0.1 eV and the PBE PAW datasets Ag and W. The runs have no spin, and no moments were tried. A periodic cell conducts perfectly by itself, so each one's conductivity, as a mean over directions, was summed with an added scattering rate η of 0.1 to 0.5 eV (a Lorentzian's half width), and fitted to 1/(ρ + aη) + cη. The result is the cells' mean ρ, and the extrapolation is our own. The atoms are at rest, so it leaves out phonons, as well as grain boundaries, surfaces, spin–orbit coupling and localisation beyond the cell.", "structures found by": "Three supercells of different shapes each had 200 W sites. In each, 24 random W atoms were replaced by Ag. Each cell was shaken and relaxed on the learned potential PET-MAD, and PBEsol then relaxed its atoms and its cell. The disorder is frozen in, and wasn't annealed. We didn't calculate whether the crystal would hold so much, or would hold it in this form, so a real film may instead have other defects, clusters or a second phase.", "our tests": "We compared about 680 of our results with about 3 defects for each 100 sites, in PBEsol, with the dilute limit by another method and program, which they needn't match exactly. In hosts with ample carriers, about 530 defects with no spin gave a median of 0.99 times that limit, with four fifths between 0.78 and 1.22 times, and all between 0.3 and 2.5. Another 70 weak scatterers, whose limit is under 5 µΩ·cm, gave 0.8 to 2.3 times, and 34 that were run with spin 0.2 to 1.9. In semimetals and other hosts with few carriers, 46 gave 0.1 to 3.3 times. That leaves out the cases that we call unresolved and ten whose guests lay in another place, and no larger amount was compared. The functionals share these errors, so their spread is no bound on them.", "lab check": "This method narrowly passed its lab check on crystals. r²SCAN (or PBEsol, for three with moments) was off by a factor of 1.32 on average, where our limit for passing is 1.35, against the measured residual resistivities of 21 crystals with 2 to 26% of vacancies or solutes. It gave 0.6 to 1.3 times the measured value, but 3.5 times for one nitride whose perfect crystal is unstable. It put in the right order all ten pairs that differ only in amount, and whose measured values differ by over 20%. None had interstitials or exchanged atoms, and none was of NiAl, TiN, Ru, Mo, Rh or Ir.", "doubts": ["Spin–orbit coupling, which these values lack, raised the resistivity of a lone defect of their sort by 15% in our other runs."], "results": {"r²SCAN": {"the residual resistivity, in µΩ·cm": 76.5, "the same from each cell alone, µΩ·cm": [80.6, 74.2, 74.7], "the same from η of 0.2 to 0.6 eV, µΩ·cm": 80.9, "the same for the perfect crystal, which should give zero, µΩ·cm": 0.1, "states at the Fermi level, per eV and atom": 0.49, "the perfect crystal's states there": 0.4}, "PBEsol": {"the residual resistivity, in µΩ·cm": 74.1, "the same from each cell alone, µΩ·cm": [76.4, 73.1, 72.6], "the same from η of 0.2 to 0.6 eV, µΩ·cm": 77.6, "the same for the perfect crystal, which should give zero, µΩ·cm": 0.1, "states at the Fermi level, per eV and atom": 0.54, "the perfect crystal's states there": 0.44}, "LDA": {"the residual resistivity, in µΩ·cm": 71.2, "the same from each cell alone, µΩ·cm": [72.5, 69.7, 71.3], "the same from η of 0.2 to 0.6 eV, µΩ·cm": 74.5, "the same for the perfect crystal, which should give zero, µΩ·cm": 0.1, "states at the Fermi level, per eV and atom": 0.55, "the perfect crystal's states there": 0.45}}, "the methods' range, as % of their mean": 7, "the resistivity over the number of defects for each 100 of all the sites, µΩ·cm": {"r²SCAN": 6.4, "PBEsol": 6.2, "LDA": 5.9}, "each element's rough share of the states at the Fermi level within the atoms' spheres, in r²SCAN, %": {"W": 93, "Ag": 7}, "the relaxed cells, in PBEsol": {"density, g/cm³": 18.5, "the perfect crystal's density, g/cm³": 19.7, "swelling over the perfect crystal with as many sites, % by volume (unsure by 0.5 points or more)": 0.7, "the largest principal strain of any cell against the perfect crystal, at equal volumes, % (unsure by up to 2 points)": 0.2, "rms move of the atoms from their sites, Å": 0.06, "shortest and typical distance from an atom of the first element to the nearest of the second, Å": {"Ag–Ag": [2.67, 2.92], "Ag–W": [2.72, 2.75], "W–W": [2.54, 2.67]}}, "the first cell": {"vectors, Å": [[-3.141, -6.301, -12.616], [3.145, -12.595, 6.304], [-14.183, -1.574, 4.743]], "atoms, Å": [["Ag", -1.58, -14.16, -7.87], ["Ag", -12.58, -12.56, -6.32], ["Ag", -12.59, -18.92, 0.03], ["Ag", -9.43, -15.74, -3.14], ["Ag", -14.15, -14.2, -1.56], ["Ag", -9.42, -9.45, -6.31], ["Ag", -1.56, -7.85, -7.84], ["Ag", 0.01, -12.64, -3.18], ["Ag", -6.31, -15.74, 3.17], ["Ag", 0.01, -12.59, -0.02], ["Ag", -14.19, -7.86, -1.57], ["Ag", -12.67, -9.45, -0.01], ["Ag", -3.14, -6.33, -3.12], ["Ag", -3.14, -12.62, 3.16], ["Ag", -12.62, -9.46, 3.14], ["Ag", -11.01, -10.98, 4.75], ["Ag", -3.13, -6.31, -0.03], ["Ag", -6.32, -12.58, 6.28], ["Ag", -9.49, -6.29, 3.14], ["Ag", -6.3, -6.3, 3.14], ["Ag", -1.59, -1.57, -1.6], ["Ag", -9.47, -12.61, 9.48], ["Ag", -6.29, -9.44, 6.31], ["Ag", -1.6, -7.88, 4.71], ["W", -9.49, -18.87, -3.2], ["W", -7.81, -17.37, -4.68], ["W", -6.36, -15.77, -6.26], ["W", -6.31, -18.91, -3.16], ["W", -4.72, -17.32, -4.71], ["W", -3.16, -15.78, -6.26], ["W", -1.55, -17.33, -4.71], ["W", -14.17, -14.18, -4.71], ["W", -14.22, -17.3, -1.52], ["W", -12.56, -15.85, -3.17], ["W", -11.03, -14.14, -4.68], ["W", -9.48, -12.6, -6.35], ["W", -7.81, -11.02, -7.87], ["W", -6.29, -9.43, -9.45], ["W", -4.73, -7.87, -11.06], ["W", -10.99, -17.32, -1.53], ["W", -7.84, -14.11, -4.72], ["W", -6.32, -12.57, -6.3], ["W", -4.73, -11.03, -7.87], ["W", -3.16, -9.45, -9.47], ["W", -7.86, -17.36, -1.54], ["W", -6.34, -15.75, -3.12], ["W", -4.74, -14.17, -4.75], ["W", -3.17, -12.56, -6.26], ["W", -1.62, -11.0, -7.92], ["W", -4.74, -17.32, -1.58], ["W", -3.18, -15.75, -3.15], ["W", -1.65, -14.22, -4.77], ["W", -0.03, -15.69, -3.12], ["W", -15.75, -9.4, -6.25], ["W", -14.12, -7.92, -7.87], ["W", -14.18, -11.01, -4.71], ["W", -12.55, -9.49, -6.29], ["W", -11.05, -7.86, -7.89], ["W", -12.59, -12.61, -3.24], ["W", -11.0, -11.02, -4.66], ["W", -7.84, -7.84, -7.91], ["W", -6.3, -6.29, -9.45], ["W", -12.54, -15.88, 0.01], ["W", -11.07, -14.14, -1.54], ["W", -9.43, -12.63, -3.15], ["W", -7.85, -11.04, -4.69], ["W", -6.34, -9.44, -6.3], ["W", -4.7, -7.89, -7.89], ["W", -3.21, -6.29, -9.42], ["W", -11.0, -17.32, 1.62], ["W", -9.43, -15.75, -0.03], ["W", -7.85, -14.15, -1.54], ["W", -6.28, -12.6, -3.13], ["W", -4.73, -11.02, -4.71], ["W", -3.19, -9.46, -6.28], ["W", -7.88, -17.34, 1.55], ["W", -6.3, -15.76, 0.03], ["W", -4.74, -14.18, -1.59], ["W", -3.14, -12.59, -3.13], ["W", -1.64, -11.03, -4.75], ["W", -3.16, -15.75, 0.0], ["W", -1.63, -14.21, -1.57], ["W", 0.01, -15.7, -0.01], ["W", -14.09, -7.88, -4.69], ["W", -12.62, -6.33, -6.32], ["W", -14.18, -11.17, -1.58], ["W", -12.58, -9.49, -3.14], ["W", -11.03, -7.86, -4.71], ["W", -9.45, -6.35, -6.3], ["W", -12.54, -12.54, -0.02], ["W", -11.0, -11.03, -1.58], ["W", -9.44, -9.44, -3.17], ["W", -7.85, -7.85, -4.69], ["W", -6.3, -6.3, -6.3], ["W", -4.74, -4.73, -7.87], ["W", -12.52, -15.78, 3.18], ["W", -11.06, -14.18, 1.57], ["W", -9.44, -12.6, -0.01], ["W", -7.87, -11.01, -1.56], ["W", -6.31, -9.45, -3.14], ["W", -4.75, -7.89, -4.76], ["W", -3.17, -6.25, -6.23], ["W", -9.42, -15.74, 3.14], ["W", -7.9, -14.15, 1.55], ["W", -6.28, -12.59, 0.01], ["W", -4.73, -11.04, -1.57], ["W", -3.17, -9.41, -3.15], ["W", -1.55, -7.97, -4.75], ["W", -4.74, -14.17, 1.51], ["W", -3.13, -12.59, 0.03], ["W", -1.63, -11.01, -1.58], ["W", -0.05, -9.59, -3.15], ["W", -1.58, -14.23, 1.57], ["W", 1.58, -14.2, 1.63], ["W", -15.8, -6.29, -3.2], ["W", -12.57, -6.3, -3.16], ["W", -11.01, -7.86, -1.6], ["W", -9.43, -6.26, -3.14], ["W", -7.85, -4.75, -4.75], ["W", -12.54, -12.58, 3.11], ["W", -10.97, -11.05, 1.58], ["W", -9.47, -9.45, -0.03], ["W", -7.89, -7.87, -1.57], ["W", -6.26, -6.28, -3.13], ["W", -4.74, -4.72, -4.75], ["W", -11.06, -14.16, 4.73], ["W", -9.44, -12.6, 3.13], ["W", -7.87, -11.02, 1.58], ["W", -6.31, -9.46, 0.01], ["W", -4.78, -7.93, -1.57], ["W", -1.59, -4.69, -4.74], ["W", -9.47, -15.75, 6.29], ["W", -7.96, -14.17, 4.72], ["W", -6.27, -12.61, 3.19], ["W", -4.75, -11.01, 1.56], ["W", -3.14, -9.41, -0.02], ["W", -1.45, -7.93, -1.58], ["W", -4.67, -14.22, 4.8], ["W", -1.59, -10.97, 1.56], ["W", 0.01, -9.52, 0.03], ["W", -1.52, -14.19, 4.77], ["W", -0.09, -12.58, 3.1], ["W", -12.58, -12.57, 6.38], ["W", -14.17, -4.74, -1.56], ["W", -14.27, -7.81, 1.57], ["W", -12.59, -6.31, 0.02], ["W", -11.05, -4.75, -1.54], ["W", -11.04, -7.86, 1.52], ["W", -9.44, -6.28, 0.03], ["W", -7.86, -4.75, -1.56], ["W", -6.35, -3.12, -3.15], ["W", -9.46, -9.36, 3.1], ["W", -7.88, -7.92, 1.53], ["W", -6.26, -6.3, 0.04], ["W", -4.77, -4.68, -1.57], ["W", -3.2, -3.21, -3.17], ["W", -11.06, -14.17, 7.82], ["W", -9.39, -12.62, 6.35], ["W", -7.96, -11.0, 4.65], ["W", -6.31, -9.43, 3.2], ["W", -4.71, -7.93, 1.58], ["W", -1.49, -4.64, -1.58], ["W", -7.88, -14.23, 7.89], ["W", -4.7, -10.98, 4.7], ["W", -3.18, -9.5, 3.12], ["W", -1.54, -7.89, 1.64], ["W", -0.04, -6.29, 0.03], ["W", -3.18, -12.6, 6.28], ["W", -1.54, -10.97, 4.77], ["W", 0.0, -9.51, 3.14], ["W", -0.04, -12.59, 6.33], ["W", 1.61, -11.02, 4.74], ["W", -14.15, -4.73, 1.57], ["W", -12.56, -6.31, 3.16], ["W", -11.07, -4.7, 1.56], ["W", -9.46, -3.12, -0.04], ["W", -12.65, -9.41, 6.35], ["W", -11.09, -7.89, 4.8], ["W", -7.88, -4.68, 1.53], ["W", -6.3, -3.14, 0.02], ["W", -11.01, -10.98, 7.82], ["W", -9.39, -9.34, 6.32], ["W", -7.9, -7.91, 4.69], ["W", -4.72, -4.66, 1.57], ["W", -3.16, -3.19, 0.03], ["W", -7.95, -10.97, 7.85], ["W", -4.63, -7.85, 4.73], ["W", -3.2, -6.26, 3.08], ["W", -1.55, -4.68, 1.6], ["W", 0.04, -3.16, 0.02], ["W", -0.01, -6.23, 3.13], ["W", -12.66, -3.11, 3.17], ["W", -12.56, -6.27, 6.32], ["W", -11.08, -4.66, 4.74], ["W", -9.47, -3.18, 3.13], ["W", -7.88, -1.59, 1.61], ["W", -7.91, -4.65, 4.68], ["W", -6.3, -3.17, 3.2], ["W", -4.73, -1.56, 1.58], ["W", -3.18, -6.31, -12.57]]}, "run_times": ["relaxations with the learned potential PET-MAD, and not DFT, 4 runs (200 atoms): 24 to 45 s each on 4 vCPUs (AMD EPYC).", "PBEsol relaxation, in VASP, 4 runs (200 atoms): 775 to 3,570 s each on 32 vCPUs (AMD EPYC, Intel Xeon).", "r²SCAN single point with optical matrix elements, in VASP, 6 runs (200 atoms): 2,029 to 4,211 s each on 32 vCPUs (AMD EPYC, Intel Xeon).", "PBEsol single point with optical matrix elements, in VASP, 6 runs (200 atoms): 1,462 to 3,439 s each on 32 vCPUs (AMD EPYC, Intel Xeon).", "LDA single point with optical matrix elements, in VASP, 6 runs (200 atoms): 1,051 to 3,248 s each on 32 vCPUs (AMD EPYC, Intel Xeon)."]}